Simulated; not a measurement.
{"formula": "BaZn2Sb2", "space_group": "Pnma", "property": "surface energy and work function", "of": {"face": "(1 0 0)", "termination": "Ba, with Sb at 1.00 Å beneath it as cut"}, "method": {"name": "r²SCAN+rVV10 on a slab", "program": "dft", "known_error": "In our r²SCAN tests, work functions were 0.2 eV too low on average and up to 0.7 (37 faces of 16 crystals), and five elements' mean surface energies within 21% of measurement; compounds' are untested."}, "notes": ["The surface stress is rough: in our test on one face of a metal, it went from 0.8 to 1.9 N/m with the mesh and the thickness.", "The cut parts a slightly buckled plane of atoms, and a face that ends in the whole plane can have very different values.", "The cut breaks 19.2 Ba–Zn (3.83 to 4.00 Å), 11.5 Ba–Sb (3.48 to 3.70 Å) and 3.8 Zn–Sb (2.66 Å) bonds per nm², for the two new faces together.", "The slab is bare and stoichiometric. A learned potential (PET-OMat) chose its cut and starting positions, from which r²SCAN+rVV10 relaxed it. A reconstruction may have been missed, and no other thickness was tried.", "The values leave out spin–orbit coupling."], "caution": "Some of these results are doubtful; see the notes after them.", "structure": {"cell": {"a": 10.523, "b": 4.495, "c": 11.578}, "sites": [["Ba", "4c", 0.2452, 0.25, 0.1775], ["Zn", "4c", 0.0516, 0.25, 0.8801], ["Zn", "4c", 0.0975, 0.25, 0.4513], ["Sb", "4c", 0.3501, 0.25, 0.4628], ["Sb", "4c", 0.476, 0.25, 0.8385]], "relaxed_in": "r²SCAN+rVV10", "starting_structure": "a calculated one from the Materials Project", "slab": {"atoms": 20, "thickness_A": 10.5, "surface_cell": {"a": 4.5, "b": 11.58, "gamma": 90.0}}}, "values": {"surface_energy_J_per_m2": 0.73, "work_function_eV": null, "tensile_surface_stress_averaged_over_directions_N_per_m": 0.0, "outer_atoms_move_out_from_slab_middle_A": {"Ba": -0.55}}, "ground_state": {"method": "r²SCAN+rVV10", "program": "dft", "energy_above_hull_meV_per_atom": 0, "magnetic_order": "none"}, "notes_on_the_results": {"notes": ["The crystal has next to no gap, but the slab has one of 0.32 eV, and its Fermi level is taken at the middle of that. So its levels are unreliable, and aren't given as values.", "The remaining notes are on the crystal's structure and ground state.", "Learned potentials relaxed some other structures of this formula and put them higher, and DFT didn't calculate them, so one may still be lower.", "In r²SCAN+rVV10, a gap as narrow as this crystal's is often half the real one, or less."]}, "run_times": {"this_property": ["The learned potential PET-OMat, first guess at the structure, which DFT may not use (20 atoms): 13 s on 4 vCPUs (Intel Xeon).", "The learned potential PET-OMat, screening and relaxations of candidate slabs, 3 runs (at most 112 atoms): from 48 s (1 face) to 6.2 min (12 faces) on 16 vCPUs (AMD EPYC), summing to 8.1 min.", "r²SCAN+rVV10 relaxation in a fixed cell, 4 runs (cell with vacuum): from 32 s (20 atoms, 36 k-points, 6 steps) to 71 s (20 atoms, 36 k-points, 8 steps) on 16 vCPUs (AMD EPYC), summing to 3.2 min.", "r²SCAN+rVV10 single point, 7 runs: from 29 s (20 atoms, 455 k-points) to 69 s (40 atoms, 52 k-points, cell with vacuum) on 16 vCPUs (AMD EPYC), summing to 4.8 min.", "r²SCAN+rVV10 single point with band energies, 4 runs (bands at 21 k-points, cell with vacuum): from 40 s (20 atoms, 78 k-points) to 1.7 min (40 atoms, 52 k-points) on 16 vCPUs (AMD EPYC), summing to 4.3 min.", "Together these used 5.5 vCPU-hours.", "These runs were for 4 cuts of its faces together."]}}